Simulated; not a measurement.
{"film": "amorphous Ga₂O₃", "defect": "one H in an oxygen vacancy", "method": "Plane-wave PAW DFT in VASP 6.6.1, with the potentials In_d, Ga_d_GW, Zn, O and H, at 450 eV, in a periodic amorphous cell of about 72 metal atoms, made self-consistent at the one k-point (¼, ¼, ¼). Each run begins with a rough one in PBEsol, which in a charged cell gives a BRMIX warning, as it starts from neutral atoms. Every run is a single point at a structure that r²SCAN relaxed in our DFT code, in a cell that a learned potential had quenched. A defect's structure is a minimum from a search about one site. It needn't be the lowest there, nor its charge the stable one. The cell has one defect for about 100 O, and a uniform background cancels any charge. Its O are matched to the perfect film's by the least movement, which also names any vacant site, and a distance from the defect is from the nearest of that site and its H. r²SCAN and LAK are meta-GGAs, and HSE06 is a screened hybrid. A hyperfine coupling, as ESR or ENDOR sees it, is between the cell's one unpaired electron and a nucleus, with the atoms at rest, scalar relativity and no spin–orbit coupling. It has an isotropic (Fermi contact) part and a dipolar one, and its principal values include both. The core's polarisation is included for O, and left out for the metals. The nuclear g-factors are 5.586 for ¹H, −0.758 for ¹⁷O, 1.231 for ¹¹⁵In, 1.344 for ⁶⁹Ga and 0.350 for ⁶⁷Zn, from PySCF's table. An atom's spin is that within its own sphere, so the atoms' spins add up to less than one, and H's small sphere holds only about 37% of a neutral H atom's. The spread is the share of the atoms over which the spin lies, by the participation ratio of their spins' sizes. The pattern's standard deviation is that in field of all the ESR lines together, resolved splittings included, from the couplings of all the cell's In, Ga and H, taken as those isotopes, over all directions, at a g of 2 and in a much greater field. It isn't one line's width, and where one nucleus gives most of it, ESR may see separate lines. In, Ga and Zn count as bonded to O within 2.65, 2.35 and 2.5 Å, and to H within 2.45, 2.2 and 2.25, and H to O within 1.3.", "film's_making": "The film is modelled by 8 cubic, periodic and stoichiometric cells of 180 atoms, with no surface and no hydrogen of their own. A learned potential cooled each from a melt, at 10 K/ps from 1,900 to 700 K, at no pressure. r²SCAN relaxed the cells to zero pressure, though a cube keeps a shear stress of about 1 GPa, and aged them: it put a vacancy (neutral, and +2) or a proton at each O, or a hydride beside each metal atom, relaxed, undid that and relaxed again, and kept any form that was over 0.04 eV lower with no O–O or metal–metal bond. A wider search can still find lower ones. A sputtered or ALD film isn't made so, and its structure may differ.", "known_errors": "Such a form is almost never the stable one, and many sites have none. Of about 2,100, 99% lay over the mean of the two neighbouring charges in HSE06, and a neutral H atom by 1.7 to 3.2 eV. In eight small radicals in r²SCAN, each element's largest principal values were on average within 3% of those of PySCF with all electrons. In another, whose spin lies in a p orbital of O, r²SCAN's isotropic part there was 50% too large, and HSE06's 4%. At a Zn with spin in its d shell, the core's term that is left out can exceed the isotropic coupling. In six defects' cells in r²SCAN, four k-points moved the largest isotropic coupling by at most 3%, though in three the gap closed, so a larger cell, which wasn't tried, might not hold the electron so. LAK's and HSE06's values are at r²SCAN's structure, and would differ at their own. No second code has repeated a film.", "lab_check": "Against the largest principal values at ten nuclei, of interstitial Zn in ZnSe, H in CaF₂, muonium in MgO and the radicals ZnH, GaO and InO, HSE06's median miss was 5%, with eight within 30%, which passes our bars of 15% and three quarters. r²SCAN's was 5%, and LAK's 6%. But the only Ga and In among them, in GaO and InO, were 46 and 68% too small in HSE06, 30 and 44% in r²SCAN, and 10 and 12% in LAK. We found no measured coupling of a vacancy, or in a film.", "series": "Hyperfine couplings: single H atoms in oxygen vacancies in amorphous Ga₂O₃", "cell": {"name": "cell 2, site 114", "atoms_with_no_defect": "Ga72 O108", "side_Å": 12.88, "film's_density_g/cm³": 5.26}, "charge": "0", "hydrogen_is": "H on metal", "metals_about_the_vacant_site_in_the_perfect_film": "Ga2", "atoms_within_4_Å_of_the_defect_or_described_below,_by_their_numbers_in_this_cell,_xyz_in_Å": "the vacant site: -0.75 1.88 -0.39; H 179: 0.00 0.00 0.00; Ga 15: 0.35 1.53 -0.05; Ga 63: -2.54 0.94 -1.19; O 112: 1.42 -1.36 -1.12; Ga 69: -1.74 -0.79 1.60; Ga 34: 1.39 -2.16 0.59; O 136: -2.61 -0.54 0.00; O 76: -0.38 -0.12 2.65; O 120: 0.99 2.02 1.66; O 170: 1.88 2.24 -0.98; O 164: -2.19 1.85 -2.71; O 128: -3.59 2.04 0.00; O 122: 2.36 -0.89 1.55; O 141: -0.29 -2.91 0.46; Ga 30: 1.46 0.43 2.63; O 98: -1.02 -0.44 -2.83; Ga 56: 0.30 -1.66 -2.53; Ga 41: 0.01 3.57 2.26; O 108: -1.51 2.60 2.84; O 174: 0.86 4.65 0.81; Ga 28: 1.95 4.06 -0.57; O 156: 0.34 2.35 -3.67; Ga 57: -0.08 4.05 -3.30; Ga 37: -0.93 1.00 -4.02; O 158: -1.84 4.39 -3.05; O 134: 1.04 4.87 -1.99; O 111: -1.06 -2.91 -2.31; O 125: -2.89 0.23 2.64; O 116: -1.98 -2.47 2.35; Ga 29: -4.07 1.22 1.65; O 126: -1.27 4.99 2.03; Ga 42: 3.34 1.50 -1.88; Ga 47: -3.45 3.06 -3.40", "about_this_form": ["A wider search in r²SCAN has since found a lower form at this site and charge."], "electrons": "one more than O²⁻, OH⁻, H⁻ and H₂ need", "spin's_spread": {"r²SCAN": 0.025, "LAK": 0.026, "HSE06": 0.023}, "atom_with_the_most_spin_in_its_sphere": {"r²SCAN": "Ga 15", "LAK": "Ga 15", "HSE06": "Ga 15"}, "nuclei,_which_are_any_H_and_the_atoms_with_the_most_spin_or_contact_density": [{"nucleus": "¹H of atom 179", "neighbours_(and_how_many_O_each_metal_has)": "Ga at 1.58 Å (2 O); nearest O at 2.26 and 2.66 Å", "spin_in_s,_p_and_d": {"r²SCAN": "0.078 0.000 0.000", "LAK": "0.075 0.000 0.000", "HSE06": "0.073 0.000 0.000"}, "isotropic_coupling_MHz": {"r²SCAN": 311, "LAK": 295, "HSE06": 284}, "principal_values_MHz": {"r²SCAN": [307, 312, 314], "LAK": [291, 297, 298], "HSE06": [280, 285, 287]}}, {"nucleus": "⁶⁹Ga of atom 15", "neighbours": "O at 1.89 and 1.92 Å; H at 1.58 Å; nearest metal Ga at 3.03 Å", "from_the_defect_Å": 1.2, "in_the_perfect_film": "O at 1.78, 1.95, 1.97, 2.00 and 2.06 Å; nearest metal Ga at 2.86 Å", "moved_from_there_Å": 0.66, "spin_in_s,_p_and_d": {"r²SCAN": "0.078 0.153 0.006", "LAK": "0.081 0.147 0.005", "HSE06": "0.080 0.157 0.007"}, "isotropic_coupling_MHz": {"r²SCAN": 1499, "LAK": 1568, "HSE06": 1512}, "principal_values_MHz": {"r²SCAN": [1396, 1403, 1698], "LAK": [1462, 1470, 1770], "HSE06": [1408, 1415, 1713]}}, {"nucleus": "⁶⁹Ga of atom 63", "neighbours": "O at 1.81, 1.90, 1.92 and 2.03 Å; nearest metal Ga at 2.84 Å", "from_the_defect_Å": 2.18, "in_the_perfect_film": "O at 1.78, 1.83, 1.90 and 1.95 Å; nearest metal Ga at 3.11 Å", "moved_from_there_Å": 0.43, "spin_in_s,_p_and_d": {"r²SCAN": "0.011 0.016 0.008", "LAK": "0.009 0.014 0.008", "HSE06": "0.010 0.016 0.008"}, "isotropic_coupling_MHz": {"r²SCAN": 215, "LAK": 183, "HSE06": 191}, "principal_values_MHz": {"r²SCAN": [200, 203, 241], "LAK": [167, 170, 211], "HSE06": [176, 179, 218]}}, {"nucleus": "¹⁷O of atom 164", "neighbours_(and_how_many_O_each_metal_has)": "Ga at 1.81 Å (4 O), Ga at 1.87 Å (5 O), Ga at 2.01 Å (5 O)", "from_the_defect_Å": 2.74, "in_the_perfect_film": "Ga at 1.83 Å (4 O), Ga at 1.83 Å (5 O), Ga at 1.99 Å (5 O)", "moved_from_there_Å": 0.26, "spin_in_s,_p_and_d": {"r²SCAN": "0.004 0.028 0.000", "LAK": "0.004 0.033 0.000", "HSE06": "0.004 0.025 0.000"}, "isotropic_coupling_MHz": {"r²SCAN": -32.3, "LAK": -34.0, "HSE06": -30.2}, "principal_values_MHz": {"r²SCAN": [-26.0, -26.6, -44.3], "LAK": [-27.3, -27.8, -47.0], "HSE06": [-24.5, -25.0, -41.1]}}, {"nucleus": "¹⁷O of atom 170", "neighbours_(and_how_many_O_each_metal_has)": "Ga at 1.86 Å (4 O), Ga at 1.88 Å (4 O), Ga at 1.92 Å (2 O)", "from_the_defect_Å": 2.72, "in_the_perfect_film": "Ga at 1.83 Å (4 O), Ga at 1.86 Å (4 O), Ga at 1.95 Å (5 O)", "moved_from_there_Å": 0.17, "spin_in_s,_p_and_d": {"r²SCAN": "0.006 0.022 0.000", "LAK": "0.006 0.026 0.000", "HSE06": "0.006 0.021 0.000"}, "isotropic_coupling_MHz": {"r²SCAN": -52.9, "LAK": -53.0, "HSE06": -50.5}, "principal_values_MHz": {"r²SCAN": [-47.5, -47.8, -63.2], "LAK": [-47.4, -47.7, -64.0], "HSE06": [-45.5, -45.7, -60.4]}}, {"nucleus": "⁶⁹Ga of atom 42", "neighbours": "O at 1.86, 1.88, 1.88 and 1.90 Å; nearest metal Ga at 2.89 Å", "from_the_defect_Å": 4.12, "in_the_perfect_film": "O at 1.83, 1.87, 1.87 and 1.91 Å; nearest metal Ga at 2.91 Å", "moved_from_there_Å": 0.14, "spin_in_s,_p_and_d": {"r²SCAN": "0.005 0.004 0.000", "LAK": "0.005 0.004 0.000", "HSE06": "0.004 0.004 0.000"}, "isotropic_coupling_MHz": {"r²SCAN": 100, "LAK": 89, "HSE06": 86}, "principal_values_MHz": {"r²SCAN": [97, 97, 106], "LAK": [86, 86, 95], "HSE06": [83, 83, 91]}}, {"nucleus": "⁶⁹Ga of atom 47", "neighbours": "O at 1.85, 1.87, 1.89, 1.97 and 2.12 Å; nearest metal Ga at 3.00 Å", "from_the_defect_Å": 4.21, "in_the_perfect_film": "O at 1.83, 1.83, 1.88, 1.93 and 2.22 Å; nearest metal Ga at 2.94 Å", "moved_from_there_Å": 0.19, "spin_in_s,_p_and_d": {"r²SCAN": "0.001 0.001 0.001", "LAK": "0.001 0.001 0.001", "HSE06": "0.001 0.001 0.001"}, "isotropic_coupling_MHz": {"r²SCAN": 24.0, "LAK": 20.8, "HSE06": 21.4}, "principal_values_MHz": {"r²SCAN": [22.7, 23.2, 26.2], "LAK": [19.4, 19.9, 23.2], "HSE06": [20.1, 20.6, 23.4]}}], "ESR_pattern's_standard_deviation_mT": {"whole": {"r²SCAN": 61.2, "LAK": 63.6, "HSE06": 61.5}, "without_the_nucleus_that_adds_most": {"r²SCAN": 11.1, "LAK": 9.8, "HSE06": 9.9}}, "run_times": ["r²SCAN single point with spin, and hyperfine couplings, in VASP (180 atoms): 1,707 s on 16 vCPUs (AMD EPYC).", "LAK single point with spin, and hyperfine couplings, in VASP (180 atoms): 2,679 s on 16 vCPUs (AMD EPYC).", "HSE06 single point with spin, and hyperfine couplings, in VASP (180 atoms): 5,308 s on 32 vCPUs (AMD EPYC)."]}